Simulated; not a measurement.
{"formula": "Ba4AuSbI2", "space_group": "P2/m", "property": "band gap", "method": {"name": "HSE06, without phonons or spin–orbit coupling", "program": "dft", "known_error": "In our tests HSE06 left no gap in two magnets that are measured to have one of about 1 eV or more."}, "notes": ["The calculation keeps the crystal's symmetry, so it could miss a gap that needs orbitals or charges to order, or atoms to pair.", "The remaining notes are on the crystal's structure and ground state.", "r²SCAN+rVV10 can give a metal moments that are too large, or that the real one lacks, and can choose the wrong order."], "caution": "The crystal's structure or ground state is in some doubt; see the notes after the results.", "structure": {"cell": {"a": 8.443, "b": 4.863, "c": 8.844, "beta": 108.44}, "sites": [["Ba", "2m", 0.2539, 0, 0.7782], ["Ba", "2n", 0.229, 0.5, 0.2153], ["Au", "1a", 0, 0, 0], ["Sb", "1e", 0.5, 0.5, 0], ["I", "1f", 0, 0.5, 0.5], ["I", "1g", 0.5, 0, 0.5]], "relaxed_in": "r²SCAN+rVV10", "starting_structure": "a calculated one from the Alexandria database"}, "values": {"band_gap_eV": 0.0, "sizes_of_the_largest_moments_within_atomic_spheres_μB": {"Au": 0.15, "Ba": 0.12}}, "ground_state": {"method": "r²SCAN+rVV10", "program": "dft", "energy_above_hull_meV_per_atom": 48, "band_gap_eV": 0.0, "band_gap_with_spin_orbit_eV": 0.0, "magnetic_order": "ferromagnetic", "kind_of_order_is_decided_in_this_method": false}, "notes_on_the_results": {"notes": ["It isn't counted as a half-metal in HSE06: the minority spin has a gap of 1.37 eV, but the Fermi level lies at or beyond its upper edge.", "The remaining notes are on the crystal's structure and ground state.", "The magnetic order is undecided, since a rougher run with opposed spins, which are slight within the atomic spheres, ended near or below parallel spins and wasn't followed up.", "Spin–orbit coupling takes the ground state's density of states at the Fermi level from 0.37 to 0.28 per eV per atom."]}, "run_times": {"this_property": ["HSE06 single point with band energies (8 atoms, 50 k-points, bands at 14 k-points, spin-polarised): 37 s on 16 vCPUs (AMD EPYC)."]}}